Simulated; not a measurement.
{"formula": "Zr3Au2Ga4", "space_group": "C2/m", "property": "Bader charges", "method": {"name": "r²SCAN, with Bader's analysis of the density", "program": "our DFT code", "known_error": "In our tests on over 100 crystals, our DFT code's and VASP's mean charges of an element differed by 0.01 e in the median, and by about 0.3 e at most, in perchlorates, where our DFT code's match a calculation with all the electrons."}, "notes": ["Sites are numbered by element in the order of the structure's list, and are given only where an element's atoms differ by 0.05 e or more.", "A Bader charge is not an oxidation state: in a salt it's usually smaller, and in an alloy it also counts how the atoms share the space.", "Our own script averages the atoms' charges, and gives any maximum of the density on a bond between two like atoms of a non-metal or metalloid to those atoms.", "Electrons between the atoms, as in an electride, count as an atom's unless the density has a maximum there.", "The values leave out spin–orbit coupling."], "values": {"mean_charges_e": {"Zr": 1.46, "Au": -1.46, "Ga": -0.37}, "charges_of_unlike_sites_e": {"Ga1": -0.2, "Ga2": -0.53}, "mean_basin_volumes_Å3": {"Zr": 15.3, "Au": 23.6, "Ga": 17.4}}, "structure": {"cell": {"a": 10, "b": 4.369, "c": 8.238, "beta": 115.41}, "sites": [["Zr", "2a", 0, 0, 0], ["Zr", "4i", 0.3443, 0, 0.3232], ["Au", "4i", 0.3653, 0, 0.7028], ["Ga", "4i", 0.0684, 0, 0.4013], ["Ga", "4i", 0.2775, 0, 0.9468]], "relaxed_in": "r²SCAN", "starting_structure": "a calculated one from the Alexandria database"}, "ground_state": {"method": "r²SCAN", "program": "our DFT code", "energy_above_hull_meV_per_atom": 46, "magnetic_order": "none"}, "run_times": {"this_property": ["Our DFT code, r²SCAN single point with Bader charges (9 atoms, 576 k-points): 17 s on 16 vCPUs (AMD EPYC)."]}}